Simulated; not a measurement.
{"formula": "Sc2TaNbGe2", "space_group": "P-4m2", "property": "a calculation that gave no result", "of": {"calculation": "magnetocrystalline anisotropy", "settings": {"functional": "r2SCAN", "self-consistent": false}}, "method": {"name": "magnetocrystalline anisotropy, for the crystal as relaxed in r²SCAN", "program": "dft"}, "notes": ["The remaining notes are on the crystal's structure and ground state.", "r²SCAN can give a metal moments that are too large, or that the real one lacks, and can choose the wrong order."], "structure": {"cell": {"a": 3.912, "c": 7.44}, "sites": [["Sc", "2g", 0, 0.5, 0.3524], ["Ta", "1a", 0, 0, 0], ["Nb", "1b", 0.5, 0.5, 0], ["Ge", "2g", 0, 0.5, 0.7369]], "relaxed_in": "r²SCAN", "starting_structure": "a calculated one from the Open Quantum Materials Database"}, "ground_state": {"method": "r²SCAN", "program": "dft", "energy_above_hull_meV_per_atom": 0, "magnetic_order": "ferromagnetic"}, "notes_on_the_results": {"notes": ["The anisotropy is not settled, since the spins' response to spin–orbit coupling could not be solved."]}, "run_times": {"this_calculation": ["r²SCAN single point with force-theorem magnetic anisotropy, stopped by an error (6 atoms, 432 k-points, spin-polarised): 30 s on 16 vCPUs (AMD EPYC)."]}}